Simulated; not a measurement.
{"series": "Capture at the (+1/0) level of Zr on a cation's site, in several hosts", "what_changes": "the host", "about": "These values are gathered from the members' own records, and the series may have further members that aren't given here. A pair of members is compared in the methods that have both. The methods disagree on it if two put it in opposite orders, each by more than any stated margin, and it's otherwise too close to tell if one is within that margin. Signs are counted likewise. A percentage is null where the mean size is within the margin. Agreement between methods doesn't show that they're right.", "quantities": [{"quantity": "the level above the valence band, in eV", "methods_and_checks": ["DFT, in supercells of 120 to 224 sites, with the screened hybrid HSE06, r²SCAN with 1/ε∞ of exact exchange (DD-r²SCAN), the middle-range hybrid HISS and plain r²SCAN. Each has its own band edges and its own curves, along the line between the two charges' minima. A small v is a vacancy. HSE06's levels passed their lab check, missing 55 measured ones, mostly in Si, Ge and GaN, by 0.13 eV on average (10% of the gap), while HISS's and r²SCAN's failed it. HSE06's differences within a host missed by 0.14 eV, nearly their own mean size, its only three in oxides were about 0.4 eV too shallow, and no gate oxide or silicon nitride was checked."], "members": [{"member": "Zr_Ga in zinc-blende GaAs", "HSE06": 1.03, "DD-r²SCAN": 1.04, "HISS": 1.11, "r²SCAN": 0.88}, {"member": "Zr_Ga in zinc-blende GaP", "HSE06": 1.3, "DD-r²SCAN": 1.32, "HISS": 1.43, "r²SCAN": 1.07}, {"member": "Zr_La in hexagonal La₂O₃", "note": "Its own record has further notes.", "HSE06": 4.74, "DD-r²SCAN": 5.25, "HISS": 5.4, "r²SCAN": 4.0}, {"member": "Zr_Al in wurtzite AlN", "note": "Its own record has further notes.", "HSE06": 4.58, "DD-r²SCAN": 5.1, "HISS": 5.06, "r²SCAN": 4.07}, {"member": "Zr_Y in bixbyite Y₂O₃", "note": "It lies on site 1 of Y's 2 kinds (6 O at a mean 2.28 Å in the crystal). Its own record has further notes.", "HSE06": 5.07, "DD-r²SCAN": 5.79, "HISS": 5.73, "r²SCAN": 4.26}, {"member": "Zr_Sc in bixbyite Sc₂O₃", "HSE06": 5.24, "DD-r²SCAN": 5.8, "HISS": 5.97, "r²SCAN": 4.38}, {"member": "Zr_Mg in rock-salt MgO", "HSE06": 5.87, "DD-r²SCAN": 6.98, "HISS": 6.57, "r²SCAN": 5.08}, {"member": "Zr_Al in α-Al₂O₃", "note": "Its own record has further notes.", "HSE06": 6.14, "DD-r²SCAN": 7.12, "HISS": 6.72, "r²SCAN": 5.41}], "agreement": {"margin": 0.03, "all methods": {"on_each_member's_sign": {"agree": 8, "disagree": 0}, "on_each_pair's_order": {"agree": 26, "disagree": 1, "too_close_to_tell": 1}}, "DD-r²SCAN against HSE06": {"on_each_member's_sign": {"agree": 8, "disagree": 0}, "on_each_pair's_order": {"agree": 27, "disagree": 0, "too_close_to_tell": 1}, "mean_difference": 0.554, "mean_absolute_difference_as_percent_of_the_mean_size": 13.0, "mean_absolute_difference_in_changes_between_members_as_percent_of_their_mean_size": 21.6}, "HISS against HSE06": {"on_each_member's_sign": {"agree": 8, "disagree": 0}, "on_each_pair's_order": {"agree": 28, "disagree": 0}, "mean_difference": 0.502, "mean_absolute_difference_as_percent_of_the_mean_size": 11.8, "mean_absolute_difference_in_changes_between_members_as_percent_of_their_mean_size": 13.2}, "r²SCAN against HSE06": {"on_each_member's_sign": {"agree": 8, "disagree": 0}, "on_each_pair's_order": {"agree": 27, "disagree": 1}, "mean_difference": -0.603, "mean_absolute_difference_as_percent_of_the_mean_size": 14.2, "mean_absolute_difference_in_changes_between_members_as_percent_of_their_mean_size": 14.3}}}, {"quantity": "the mean of the two charges' relaxation energies, in eV", "methods_and_checks": ["DFT, in supercells of 120 to 224 sites, with the screened hybrid HSE06, r²SCAN with 1/ε∞ of exact exchange (DD-r²SCAN), the middle-range hybrid HISS and plain r²SCAN. Each has its own band edges and its own curves, along the line between the two charges' minima. A small v is a vacancy. These missed their lab check: 20 in HSE06, mostly in GaN, were too large by 0.17 eV on average (53% of their mean), as an offset and not a factor, though changes within a host were good to 28%."], "members": [{"member": "Zr_Ga in zinc-blende GaAs"}, {"member": "Zr_Ga in zinc-blende GaP"}, {"member": "Zr_La in hexagonal La₂O₃", "note": "Its own record has further notes. HSE06's, DD-r²SCAN's, HISS's and r²SCAN's rest on an extended curve.", "HSE06": 1.05, "DD-r²SCAN": 1.13, "HISS": 1.15, "r²SCAN": 0.88}, {"member": "Zr_Al in wurtzite AlN", "note": "Its own record has further notes.", "HSE06": 0.79, "DD-r²SCAN": 0.84, "HISS": 0.86, "r²SCAN": 0.76}, {"member": "Zr_Y in bixbyite Y₂O₃", "note": "It lies on site 1 of Y's 2 kinds (6 O at a mean 2.28 Å in the crystal). Its own record has further notes. HSE06's, DD-r²SCAN's, HISS's and r²SCAN's rest on an extended curve.", "HSE06": 1.15, "DD-r²SCAN": 1.23, "HISS": 1.19, "r²SCAN": 1.13}, {"member": "Zr_Sc in bixbyite Sc₂O₃", "note": "HSE06's, DD-r²SCAN's, HISS's and r²SCAN's rest on an extended curve.", "HSE06": 1.27, "DD-r²SCAN": 1.31, "HISS": 1.34, "r²SCAN": 1.06}, {"member": "Zr_Mg in rock-salt MgO", "note": "HSE06's and r²SCAN's rest on an extended curve.", "HSE06": 1.25, "DD-r²SCAN": 1.31, "HISS": 1.3, "r²SCAN": 1.17}, {"member": "Zr_Al in α-Al₂O₃", "note": "Its own record has further notes.", "HSE06": 1.17, "DD-r²SCAN": 1.23, "HISS": 1.23, "r²SCAN": 1.13}]}, {"quantity": "the classical barrier to capturing an electron, in eV, where the level is in the gap and the curves give one under 2.5", "methods_and_checks": ["DFT, in supercells of 120 to 224 sites, with the screened hybrid HSE06, r²SCAN with 1/ε∞ of exact exchange (DD-r²SCAN), the middle-range hybrid HISS and plain r²SCAN. Each has its own band edges and its own curves, along the line between the two charges' minima. A small v is a vacancy. These missed their lab check: half of 16 in HSE06 were 0.12 to 2.3 eV where the measured activation energy is under 0.09, so a high one doesn't show that the real capture is slow."], "members": [{"member": "Zr_Ga in zinc-blende GaAs", "note": "HISS's and r²SCAN's rest on an extended curve.", "r²SCAN": 0.0}, {"member": "Zr_Ga in zinc-blende GaP", "note": "HSE06's, DD-r²SCAN's, HISS's and r²SCAN's rest on an extended curve."}, {"member": "Zr_La in hexagonal La₂O₃", "note": "Its own record has further notes. HSE06's, DD-r²SCAN's, HISS's and r²SCAN's rest on an extended curve.", "HSE06": 0.06, "DD-r²SCAN": 0.02}, {"member": "Zr_Al in wurtzite AlN", "note": "Its own record has further notes. HSE06's, DD-r²SCAN's, HISS's and r²SCAN's rest on an extended curve.", "HSE06": 0.02, "r²SCAN": 0.0}, {"member": "Zr_Y in bixbyite Y₂O₃", "note": "It lies on site 1 of Y's 2 kinds (6 O at a mean 2.28 Å in the crystal). Its own record has further notes. HSE06's, DD-r²SCAN's, HISS's and r²SCAN's rest on an extended curve.", "HSE06": 0.06, "DD-r²SCAN": 0.0, "HISS": 0.05}, {"member": "Zr_Sc in bixbyite Sc₂O₃", "note": "HSE06's, DD-r²SCAN's, HISS's and r²SCAN's rest on an extended curve.", "DD-r²SCAN": 0.02, "HISS": 0.07}, {"member": "Zr_Mg in rock-salt MgO", "note": "HSE06's, DD-r²SCAN's, HISS's and r²SCAN's rest on an extended curve.", "HSE06": 0.07, "DD-r²SCAN": 0.02, "HISS": 0.0, "r²SCAN": 0.07}, {"member": "Zr_Al in α-Al₂O₃", "note": "Its own record has further notes. HSE06's, DD-r²SCAN's and HISS's rest on an extended curve."}]}, {"quantity": "the classical barrier to capturing a hole, in eV, where the level is in the gap and the curves give one under 2.5", "methods_and_checks": ["DFT, in supercells of 120 to 224 sites, with the screened hybrid HSE06, r²SCAN with 1/ε∞ of exact exchange (DD-r²SCAN), the middle-range hybrid HISS and plain r²SCAN. Each has its own band edges and its own curves, along the line between the two charges' minima. A small v is a vacancy. These missed their lab check: half of 16 in HSE06 were 0.12 to 2.3 eV where the measured activation energy is under 0.09, so a high one doesn't show that the real capture is slow."], "members": [{"member": "Zr_Ga in zinc-blende GaAs", "note": "HSE06's is over 2.5."}, {"member": "Zr_Ga in zinc-blende GaP", "note": "HSE06's is over 2.5."}, {"member": "Zr_La in hexagonal La₂O₃", "note": "Its own record has further notes. HSE06's is over 2.5."}, {"member": "Zr_Al in wurtzite AlN", "note": "Its own record has further notes. HSE06's is over 2.5."}, {"member": "Zr_Y in bixbyite Y₂O₃", "note": "It lies on site 1 of Y's 2 kinds (6 O at a mean 2.28 Å in the crystal). Its own record has further notes. HSE06's is over 2.5."}, {"member": "Zr_Sc in bixbyite Sc₂O₃", "note": "HSE06's is over 2.5."}, {"member": "Zr_Mg in rock-salt MgO", "note": "HSE06's is over 2.5."}, {"member": "Zr_Al in α-Al₂O₃", "note": "Its own record has further notes. HSE06's is over 2.5."}]}]}